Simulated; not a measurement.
{"formula": "MoMnIr6", "space_group": "P4/mmm", "property": "Mössbauer parameters", "of": {"nucleus": "193Ir"}, "method": {"name": "r²SCAN", "program": "dft", "known_error": "These runs use the DFT code's usual PAW data, as the ground state did."}, "notes": ["The hyperfine field rests on the calculated magnetic order, leaves out its orbital and dipolar parts, which can be as large, and isn't given as a value. It has hardly been tested at this nucleus, and may be several times off.", "Spin–orbit coupling is left out, which can move the gradients at and beside Ir. In our tests it moved some heavy elements' by next to nothing, and Bi's in Bi₂Se₃ by over half.", "The gradients are those of the magnetic state, whose order, uneven filling of the orbitals or slight distortion can give a site a gradient or an asymmetry that the structure's symmetry forbids.", "The remaining notes are on the crystal's structure and ground state.", "r²SCAN can give a metal moments that are too large, or that the real one lacks, and can choose the wrong order."], "caution": "Some of these results are doubtful; see the notes after them.", "structure": {"cell": {"a": 5.439, "c": 3.845}, "sites": [["Mo", "1a", 0, 0, 0], ["Mn", "1c", 0.5, 0.5, 0], ["Ir", "2f", 0, 0.5, 0], ["Ir", "4k", 0.2479, 0.2479, 0.5]], "relaxed_in": "r²SCAN", "starting_structure": "a calculated one from the Alexandria database"}, "values": {"sites": {"Ir1": {"isomer_shift_mm_per_s": 0.48, "quadrupole_splitting_mm_per_s": 0.39, "Vzz_1e21_V_per_m2": 2.48, "asymmetry": 0.29, "Vzz_axis": "at right angles to c (towards a neighbouring Mn)", "contact_hyperfine_field_T": null}, "Ir2": {"isomer_shift_mm_per_s": 0.51, "quadrupole_splitting_mm_per_s": -0.51, "Vzz_1e21_V_per_m2": -3.28, "asymmetry": 0.25, "Vzz_axis": "at right angles to c", "contact_hyperfine_field_T": null}}, "mean_isomer_shift_mm_per_s": 0.5}, "ground_state": {"method": "r²SCAN", "program": "dft", "energy_above_hull_meV_per_atom": 0, "magnetic_order": "ferromagnetic"}, "notes_on_the_results": {"notes": ["The parameters are for atoms at rest. Velocities are for the γ ray of 73 keV. The splitting has the sign of eQVzz, for the ground level's tabulated quadrupole moment Q of +751 mb (Stone, IAEA, INDC(NDS)-0833, 2021). A site's number counts its element's sites in the structure's order.", "At Ir1, a coarser mesh of k-points changes the quadrupole splitting by 0.05 mm/s.", "At Ir1 the calculation gives a contact hyperfine field of −44.8 T, counted as positive along the crystal's net spin moment.", "At Ir2, a coarser mesh of k-points changes the quadrupole splitting by 0.03 mm/s.", "At Ir2 the calculation gives a contact hyperfine field of −32.0 T, counted as positive along the crystal's net spin moment.", "By Löwdin's projections in the DFT code, Ir1's d orbitals hold 7.90 electrons, and dxy + dx²−y² − (dxz + dyz)/2 − dz² is −0.10, with z along the axis of Vzz; Ir2's d orbitals hold 7.91 electrons, and dxy + dx²−y² − (dxz + dyz)/2 − dz² is +0.05, with z along the axis of Vzz. These counts move charge from anions to cations, so they compare only between sites with like neighbours, and to about 0.03 electron. A positive imbalance makes Vzz more positive, but uneven p orbitals, which aren't counted, often outweigh it.", "The isomer shift is against Ir metal, from the density at the nucleus by a straight line that is fitted to the measured shifts of 7 sites. So few sites make the known error itself unsure, and five of them are complex ions, which we calculated in salts of our own choice."]}, "run_times": {"this_property": ["r²SCAN single point with electric field gradients (8 atoms, 3,388 k-points, spin-polarised): 83 s on 16 vCPUs (Intel Xeon).", "r²SCAN single point with electric field gradients on a coarser k-mesh as a check (8 atoms, 1,620 k-points, spin-polarised): 3.0 min on 4 vCPUs (Intel Xeon).", "r²SCAN single point (8 atoms, 896 k-points, spin-polarised): 85 s on 4 vCPUs (AMD EPYC).", "Together these used 40 vCPU-minutes."]}}